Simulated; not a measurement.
{"formula": "YNiPtGa", "space_group": "P6_3mc", "property": "electric field gradients and quadrupole couplings", "method": {"name": "r²SCAN", "program": "our DFT code", "known_error": "These runs use's own PAW data, which differ from the ground state's."}, "notes": ["The gradients are for atoms at rest. Vzz is the tensor's principal value of largest size. A coupling is the size of eQVzz/h, for the isotope's tabulated quadrupole moment Q (Stone, IAEA, INDC(NDS)-0833, 2021).", "Spin–orbit coupling is left out, which can move the gradients at and beside Pt. In our tests it moved some heavy elements' by next to nothing, and Bi's in Bi₂Se₃ by over half.", "We haven't compared a gradient at Pt with measurement, so the known error doesn't cover it."], "caution": "Some of these results are doubtful; see the notes after them.", "structure": {"cell": {"a": 4.248, "c": 8.99}, "sites": [["Y", "2b", "1/3", "2/3", 0], ["Ni", "2b", "1/3", "2/3", 0.318], ["Pt", "2b", "1/3", "2/3", 0.6755], ["Ga", "2a", 0, 0, 0.2565]], "relaxed_in": "r²SCAN", "starting_structure": "a calculated one from the Open Quantum Materials Database"}, "values": {"sites": {"Y": {"Vzz_1e21_V_per_m2": -6.16, "asymmetry": 0.0}, "Ni": {"Vzz_1e21_V_per_m2": -1.19, "asymmetry": 0.0, "isotope": "61Ni", "quadrupole_coupling_size_MHz": 4.64, "highest_NQR_line_MHz": 2.32}, "Pt": {"Vzz_1e21_V_per_m2": 7.56, "asymmetry": 0.0, "Vzz_axis": "along c"}, "Ga": {"Vzz_1e21_V_per_m2": 9.77, "asymmetry": 0.0, "isotope": "69Ga", "quadrupole_coupling_size_MHz": 40.4, "highest_NQR_line_MHz": 20.2}}}, "ground_state": {"method": "r²SCAN", "program": "our DFT code", "energy_above_hull_meV_per_atom": 75, "magnetic_order": "none"}, "notes_on_the_results": {"notes": ["By Löwdin's projections in our DFT code, Pt's d orbitals hold 9.03 electrons, and dxy + dx²−y² − (dxz + dyz)/2 − dz² is −0.08, with z along the axis of Vzz. These counts move charge from anions to cations, so they compare only between sites with like neighbours, and to about 0.03 electron. A positive imbalance makes Vzz more positive, but uneven p orbitals, which aren't counted, often outweigh it.", "The gradient at Pt is what is left of large parts that cancel.", "The gradient at Ni is less sure than the known error says. In our repeats of gradients over 0.3 × 10²¹ V/m² that passed our other checks, our DFT code's and VASP's sizes differed by over a quarter at 17 of 48 sites of Ni, against 4% of the sites of most other elements.", "At Y, Ni and Ga, a coarser mesh of k-points may change the gradient by up to a quarter, or by 0.04 × 10²¹ V/m² where it is small."]}, "run_times": {"this_property": ["Our DFT code, r²SCAN single point with electric field gradients (8 atoms, 3,249 k-points): 59 s on 4 vCPUs (Intel Xeon).", "Our DFT code, r²SCAN single point with electric field gradients on a coarser k-mesh as a check (8 atoms, 1,575 k-points): 78 s on 4 vCPUs (Intel Xeon).", "Our DFT code, r²SCAN single point (8 atoms, 864 k-points): 46 s on 4 vCPUs (Intel Xeon).", "Together these used 12 vCPU-minutes."]}}